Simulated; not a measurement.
{"formula": "BaYCuFeO5", "space_group": "P4mm", "property": "relaxed structure and formation energy", "method": {"name": "r²SCAN+U (U = 2.5 eV on Fe)", "program": "dft", "known_error": "On oxides and halides with a U in our tests, it missed measured formation enthalpies by 0.03 eV per atom and volumes by 1% on average. Its competing phases and elements may have used any of our builds. Put on one zero, their energies agreed within 0.13 meV per atom in nine of ten, but about one magnetic run in fifty ended in another state."}, "notes": ["A learned potential took the relaxation's first steps, and DFT finished it. No distortion of lower symmetry was looked for, except any that an order of spins or orbitals brings, so the crystal may be unstable against one.", "The hull is built from a list of measured and predicted phases of these elements, in the same method. Most of those were relaxed by a learned potential and then loosely by DFT, which in a few left the potential's cell as it was.", "The energies of the metals with a U, and of O₂, F₂ and Cl₂, each have a shift that is fitted to measured formation enthalpies.", "A label such as O1 counts that element's sites, in the structure's order.", "Our list of phases has no other structure of this formula, so none was compared.", "r²SCAN binds monovalent Cu in oxides too weakly against divalent Cu and the metal, by about 0.1 eV for each Cu atom in our test against measurement. So it makes Cu₂O unstable against CuO and Cu, though the real one is stable.", "Its gap is called direct or indirect in the zone of the magnetic cell, which is twice as large as the crystal's primitive cell and folds its bands.", "r²SCAN+U can choose the wrong magnetic order, or give one to a crystal that really has none."], "caution": "Some of these results are doubtful; see the notes after them.", "structure": {"cell": {"a": 3.859, "c": 7.779}, "sites": [["Ba", "1a", 0, 0, 0], ["Y", "1a", 0, 0, 0.4674], ["Cu", "1b", 0.5, 0.5, 0.2576], ["Fe", "1b", 0.5, 0.5, 0.7111], ["O", "1b", 0.5, 0.5, 0.949], ["O", "2c", 0.5, 0, 0.2803], ["O", "2c", 0.5, 0, 0.644]], "relaxed_in": "r²SCAN+U (U = 2.5 eV on Fe)", "before_relaxation": {"source": "a calculated one from the Materials Project", "space_group": "P4mm", "cell": {"a": 3.899, "c": 7.945}, "sites": [["Ba", "1a", 0, 0, 0], ["Y", "1a", 0, 0, 0.4662], ["Cu", "1b", 0.5, 0.5, 0.2574], ["Fe", "1b", 0.5, 0.5, 0.7076], ["O", "1b", 0.5, 0.5, 0.9425], ["O", "2c", 0.5, 0, 0.2788], ["O", "2c", 0.5, 0, 0.6384]]}}, "values": {"formation_energy_eV_per_atom": -2.491, "energy_above_hull_meV_per_atom": 0, "band_gap_eV": 0.45, "gap_is_direct": false, "least_direct_gap_eV": 1.27, "density_g_per_cm3": 6.1, "volume_Å3_per_atom": 12.87, "magnetic_order": "antiferromagnetic", "kind_of_order_is_decided_in_this_method": true, "net_moment_μB_per_formula_unit": 0.0, "dimensions_of_bonding": 3, "is_polar": true, "nearest_neighbours_Å": {"Fe–O": 1.85, "Cu–O": 1.94, "Y–O": 2.37, "Ba–O": 2.76}, "neighbours": {"Ba": "12 O (4 at 2.76, 4 at 2.91 and 4 at 3.38 Å) and 4 Cu at 3.39 Å [distorted BaO₁₂ cuboctahedron]", "Y": "8 O (4 at 2.37 and 4 at 2.42 Å) [YO₈ cube]", "Cu": "5 O (4 at 1.94 and 1 at 2.40 Å) [CuO₅ square pyramid]", "Fe": "5 O (1 at 1.85 and 4 at 2.00 Å) [FeO₅ square pyramid]", "O1": "1 Fe at 1.85 Å, 1 Cu at 2.40 Å (Fe–O–Cu 180°) and 4 Ba at 2.76 Å", "O2": "2 Cu at 1.94 Å (170° apart), 2 Y at 2.42 Å and 2 Ba at 2.91 Å", "O3": "2 Fe at 2.00 Å (150° apart), 2 Y at 2.37 Å and 2 Ba at 3.38 Å"}, "shortest_distances_of_other_pairs_Å": {"Y–Cu": 3.18, "Y–Fe": 3.32, "Cu–Fe": 3.53, "Ba–Fe": 3.54, "Ba–Y": 3.64, "Ba–Ba": 3.86, "Y–Y": 3.86, "Cu–Cu": 3.86, "Fe–Fe": 3.86}, "lowest_mixture_of_other_formulas": [{"formula": "BaYFeO4", "space_group": "Pnma", "share_of_atoms": 0.778, "formation_energy_eV_per_atom": -2.96, "structure_is_from": "the Materials Project"}, {"formula": "CuO", "space_group": "C2/c", "share_of_atoms": 0.222, "formation_energy_eV_per_atom": -0.845, "structure_is_from": "the Materials Project"}], "energy_above_that_mixture_meV_per_atom": -1}, "notes_on_the_results": {"notes": ["Through its 12 O, Ba shares faces with 4 Ba, 2 Y, 4 Cu and 4 Fe, and corners with 4 Ba and 8 Y. Through its 8 O, Y shares faces with 2 Ba, edges with 4 Y, 4 Cu and 4 Fe, and corners with 8 Ba. Through its 5 O, Cu shares faces with 4 Ba, edges with 4 Y, and corners with 4 Cu (Cu–O–Cu 170°) and 1 Fe. Through its 5 O, Fe shares faces with 4 Ba, edges with 4 Y, and corners with 1 Cu and 4 Fe (Fe–O–Fe 150°).", "The formation energy is relative to bcc Ba, hcp Y (ferromagnetic in r²SCAN, unlike the real metal; the moments lower that metal by about 40 meV per Y atom), fcc Cu, Fe's fitted energy and O₂'s fitted energy.", "The relaxed crystal is itself among the listed phases, one from the Materials Project, and the Materials Project or the COD lists a sample in its space group.", "Occupations of the d shells' natural orbitals, out of 1 for each spin, with U = 2.5 eV on Fe: Fe, majority 1.00 × 3, 0.98 × 2 and minority 0.26, 0.25, 0.16 × 2, 0.09.", "The crystal has moments on Cu, which has no U, and in our tests on such compounds the gap in r²SCAN+U was typically a third of HSE06's."]}, "run_times": {"relaxation_and_ground_state": ["r²SCAN+U single point, 17 runs: from 7 s (9 atoms, 72 k-points, spin-polarised) to 68 s (18 atoms, 108 k-points, spin-polarised, light settings) on 4 vCPUs, summing to 7.7 min.", "r²SCAN+U single point, 3 runs (18 atoms, spin-polarised): from 13 s to 18 s (both of those: 144 k-points, light settings) on 16 vCPUs (AMD EPYC), summing to 44 s.", "r²SCAN+U search for the lowest filling of the orbitals (9 atoms, 18 k-points, spin-polarised, light settings): 8 s on 4 vCPUs (AMD EPYC).", "r²SCAN+U relaxation, 2 runs (spin-polarised): 25 s (18 atoms, 100 k-points, 7 steps) and 41 s (9 atoms, 300 k-points, 8 steps) on 16 vCPUs (AMD EPYC).", "r²SCAN+U single point with band energies, 2 runs (18 atoms, 200 k-points, spin-polarised): 18 s (bands at 13 k-points) and 32 s (bands at 62 k-points) on 16 vCPUs (AMD EPYC).", "Together these used 74 vCPU-minutes."]}}